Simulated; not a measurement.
{"formula": "KNaGeF6", "space_group": "Pnma", "property": "infrared spectrum", "method": {"name": "r²SCAN, from the harmonic vibrations at Γ and the Born charges", "program": "dft", "known_error": "In our tests of r²SCAN on 200 measured infrared and Raman lines of 41 crystals, half of the frequencies were within 1.6% and nine in ten within 7%, soft ones worst, but no intensity was compared with a measurement."}, "notes": ["By symmetry, the optical modes are 16Ag + 11B1g + 16B2g + 11B3g, seen in Raman spectra alone; 15B1u + 10B2u + 15B3u, seen in infrared spectra alone; and 11Au, seen in neither.", "Only a few kinds of bond are examined in naming a mode's motion, so it may also stretch others.", "The lines are at their harmonic, transverse frequencies, and a negative one is imaginary. Stability away from Γ wasn't calculated. Intensities are areas, averaged over directions and for a mole of the formula as it's written. A relative one has the largest as 100, and is null where symmetry forbids the line. Brackets give the direction of the field that is absorbed. Only the main shares of the kinetic energy are given.", "The remaining notes are on the crystal's structure and ground state.", "The gap of a halide in r²SCAN is typically 25 to 35% too narrow, by our tests."], "caution": "Some of these results are doubtful; see the notes after them.", "structure": {"cell": {"a": 9.57, "b": 5.539, "c": 9.686}, "sites": [["K", "4c", 0.0226, 0.25, 0.1733], ["Na", "4c", 0.3718, 0.25, 0.9565], ["Ge", "4c", 0.2321, 0.25, 0.5818], ["F", "4c", 0.1028, 0.25, 0.4429], ["F", "4c", 0.3579, 0.25, 0.7197], ["F", "8d", 0.132, 0.0155, 0.6617], ["F", "8d", 0.1718, 0.5192, 0.9908]], "relaxed_in": "r²SCAN", "starting_structure": "a calculated one from the Materials Cloud three-dimensional crystals database, as copied in the data set Massive Atomic Diversity"}, "values": {"infrared_active_lines": 40, "strongest_line_cm-1": null, "as_calculated_for_the_unstable_structure": {"strongest_line_cm-1": 610, "its_intensity_km_per_mol": 275, "total_intensity_km_per_mol": 1610, "highest_polar_longitudinal_frequency_cm-1": 663, "lines": [{"frequency_cm-1": -58, "symmetry": "B1g", "relative_intensity": null, "raman_active": true, "kinetic_energy": "F 94%", "motion": "turns GeF₆ groups"}, {"frequency_cm-1": -55, "symmetry": "B3g", "relative_intensity": null, "raman_active": true, "kinetic_energy": "F 95%", "motion": "turns GeF₆ groups"}, {"frequency_cm-1": -21, "symmetry": "Au", "relative_intensity": null, "raman_active": false, "kinetic_energy": "F 93%", "motion": "turns GeF₆ groups"}, {"frequency_cm-1": 29, "symmetry": "B2u (∥ b)", "relative_intensity": 7, "raman_active": false, "kinetic_energy": "F 90%", "motion": "turns GeF₆ groups"}, {"frequency_cm-1": 40, "symmetry": "B1g", "relative_intensity": null, "raman_active": true, "kinetic_energy": "F 75%, Ge 18%"}, {"frequency_cm-1": 48, "symmetry": "Au", "relative_intensity": null, "raman_active": false, "kinetic_energy": "F 64%, Ge 20%"}, {"frequency_cm-1": 51, "symmetry": "B3g", "relative_intensity": null, "raman_active": true, "kinetic_energy": "F 63%, Ge 24%", "motion": "shifts GeF₆ groups"}, {"frequency_cm-1": 51, "symmetry": "Ag", "relative_intensity": null, "raman_active": true, "kinetic_energy": "F 72%, Ge 17%"}, {"frequency_cm-1": 52, "symmetry": "B2g", "relative_intensity": null, "raman_active": true, "kinetic_energy": "F 85%", "motion": "turns GeF₆ groups"}, {"frequency_cm-1": 55, "symmetry": "B3u (∥ a)", "relative_intensity": 5, "raman_active": false, "kinetic_energy": "F 79%", "motion": "turns GeF₆ groups"}, {"frequency_cm-1": 61, "symmetry": "B2u (∥ b)", "relative_intensity": 0, "raman_active": false, "kinetic_energy": "F 76%, K 18%", "motion": "turns GeF₆ groups"}, {"frequency_cm-1": 64, "symmetry": "B1u (∥ c)", "relative_intensity": 0, "raman_active": false, "kinetic_energy": "F 48%, Ge 31%", "motion": "shifts GeF₆ groups"}, {"frequency_cm-1": 67, "symmetry": "B2g", "relative_intensity": null, "raman_active": true, "kinetic_energy": "F 39%, Ge 36%, K 26%", "motion": "shifts GeF₆ groups"}, {"frequency_cm-1": 70, "symmetry": "Ag", "relative_intensity": null, "raman_active": true, "kinetic_energy": "F 61%, Ge 28%", "motion": "shifts GeF₆ groups"}, {"frequency_cm-1": 74, "symmetry": "B1u (∥ c)", "relative_intensity": 0, "raman_active": false, "kinetic_energy": "F 78%", "motion": "turns GeF₆ groups"}, {"frequency_cm-1": 75, "symmetry": "Au", "relative_intensity": null, "raman_active": false, "kinetic_energy": "F 70%"}, {"frequency_cm-1": 82, "symmetry": "B1g", "relative_intensity": null, "raman_active": true, "kinetic_energy": "F 68%, Ge 17%"}, {"frequency_cm-1": 85, "symmetry": "Ag", "relative_intensity": null, "raman_active": true, "kinetic_energy": "F 56%, Ge 26%"}, {"frequency_cm-1": 86, "symmetry": "B3g", "relative_intensity": null, "raman_active": true, "kinetic_energy": "F 89%", "motion": "turns GeF₆ groups"}, {"frequency_cm-1": 95, "symmetry": "B3u (∥ a)", "relative_intensity": 1, "raman_active": false, "kinetic_energy": "F 40%, Ge 37%, K 17%", "motion": "shifts GeF₆ groups"}, {"frequency_cm-1": 111, "symmetry": "Ag", "relative_intensity": null, "raman_active": true, "kinetic_energy": "K 92%"}, {"frequency_cm-1": 114, "symmetry": "B2g", "relative_intensity": null, "raman_active": true, "kinetic_energy": "F 59%, Ge 35%", "motion": "shifts GeF₆ groups"}, {"frequency_cm-1": 114, "symmetry": "Au", "relative_intensity": null, "raman_active": false, "kinetic_energy": "K 79%, F 21%"}, {"frequency_cm-1": 115, "symmetry": "B3g", "relative_intensity": null, "raman_active": true, "kinetic_energy": "K 89%"}, {"frequency_cm-1": 117, "symmetry": "B1g", "relative_intensity": null, "raman_active": true, "kinetic_energy": "K 78%"}, {"frequency_cm-1": 118, "symmetry": "B3u (∥ a)", "relative_intensity": 16, "raman_active": false, "kinetic_energy": "K 69%, F 17%"}, {"frequency_cm-1": 125, "symmetry": "B2g", "relative_intensity": null, "raman_active": true, "kinetic_energy": "K 68%, F 17%"}, {"frequency_cm-1": 129, "symmetry": "B1u (∥ c)", "relative_intensity": 5, "raman_active": false, "kinetic_energy": "K 61%, F 26%"}, {"frequency_cm-1": 130, "symmetry": "B2u (∥ b)", "relative_intensity": 40, "raman_active": false, "kinetic_energy": "K 46%, F 37%"}, {"frequency_cm-1": 131, "symmetry": "Au", "relative_intensity": null, "raman_active": false, "kinetic_energy": "Na 74%, F 25%"}, {"frequency_cm-1": 135, "symmetry": "Ag", "relative_intensity": null, "raman_active": true, "kinetic_energy": "Na 78%"}, {"frequency_cm-1": 138, "symmetry": "B1g", "relative_intensity": null, "raman_active": true, "kinetic_energy": "Na 69%, F 26%"}, {"frequency_cm-1": 140, "symmetry": "B2u (∥ b)", "relative_intensity": 9, "raman_active": false, "kinetic_energy": "Na 59%, F 24%, K 17%"}, {"frequency_cm-1": 140, "symmetry": "B2g", "relative_intensity": null, "raman_active": true, "kinetic_energy": "Na 84%"}, {"frequency_cm-1": 144, "symmetry": "B3g", "relative_intensity": null, "raman_active": true, "kinetic_energy": "Na 65%, F 26%"}, {"frequency_cm-1": 148, "symmetry": "B3u (∥ a)", "relative_intensity": 8, "raman_active": false, "kinetic_energy": "Na 70%, K 17%"}, {"frequency_cm-1": 153, "symmetry": "B2g", "relative_intensity": null, "raman_active": true, "kinetic_energy": "K 57%, Na 37%"}, {"frequency_cm-1": 153, "symmetry": "B1u (∥ c)", "relative_intensity": 8, "raman_active": false, "kinetic_energy": "K 42%, Na 40%, F 16%"}, {"frequency_cm-1": 161, "symmetry": "B3u (∥ a)", "relative_intensity": 17, "raman_active": false, "kinetic_energy": "K 68%, F 21%"}, {"frequency_cm-1": 163, "symmetry": "Ag", "relative_intensity": null, "raman_active": true, "kinetic_energy": "K 71%, Na 19%"}, {"frequency_cm-1": 171, "symmetry": "B1u (∥ c)", "relative_intensity": 20, "raman_active": false, "kinetic_energy": "Na 54%, K 23%"}, {"frequency_cm-1": 175, "symmetry": "B3u (∥ a)", "relative_intensity": 0, "raman_active": false, "kinetic_energy": "Na 75%, F 21%"}, {"frequency_cm-1": 177, "symmetry": "Ag", "relative_intensity": null, "raman_active": true, "kinetic_energy": "Na 69%, F 19%"}, {"frequency_cm-1": 181, "symmetry": "B1u (∥ c)", "relative_intensity": 0, "raman_active": false, "kinetic_energy": "Na 53%, K 37%"}, {"frequency_cm-1": 195, "symmetry": "B2g", "relative_intensity": null, "raman_active": true, "kinetic_energy": "Na 49%, K 42%"}, {"frequency_cm-1": 206, "symmetry": "B2u (∥ b)", "relative_intensity": 0, "raman_active": false, "kinetic_energy": "F 100%", "motion": "bends GeF₆ groups"}, {"frequency_cm-1": 208, "symmetry": "B3g", "relative_intensity": null, "raman_active": true, "kinetic_energy": "F 97%", "motion": "bends GeF₆ groups"}, {"frequency_cm-1": 208, "symmetry": "Au", "relative_intensity": null, "raman_active": false, "kinetic_energy": "F 99%", "motion": "bends GeF₆ groups"}, {"frequency_cm-1": 213, "symmetry": "B1u (∥ c)", "relative_intensity": 0, "raman_active": false, "kinetic_energy": "F 88%", "motion": "bends GeF₆ groups"}, {"frequency_cm-1": 218, "symmetry": "B2u (∥ b)", "relative_intensity": 2, "raman_active": false, "kinetic_energy": "F 95%", "motion": "bends GeF₆ groups"}, {"frequency_cm-1": 218, "symmetry": "B1g", "relative_intensity": null, "raman_active": true, "kinetic_energy": "F 98%", "motion": "bends GeF₆ groups"}, {"frequency_cm-1": 219, "symmetry": "B2g", "relative_intensity": null, "raman_active": true, "kinetic_energy": "F 92%", "motion": "bends GeF₆ groups"}, {"frequency_cm-1": 219, "symmetry": "Ag", "relative_intensity": null, "raman_active": true, "kinetic_energy": "F 92%", "motion": "bends GeF₆ groups"}, {"frequency_cm-1": 223, "symmetry": "B3g", "relative_intensity": null, "raman_active": true, "kinetic_energy": "F 94%", "motion": "bends GeF₆ groups"}, {"frequency_cm-1": 223, "symmetry": "B3u (∥ a)", "relative_intensity": 0, "raman_active": false, "kinetic_energy": "F 86%", "motion": "bends GeF₆ groups"}, {"frequency_cm-1": 226, "symmetry": "Au", "relative_intensity": null, "raman_active": false, "kinetic_energy": "F 94%", "motion": "bends GeF₆ groups"}, {"frequency_cm-1": 228, "symmetry": "B1g", "relative_intensity": null, "raman_active": true, "kinetic_energy": "F 93%", "motion": "bends GeF₆ groups"}, {"frequency_cm-1": 307, "symmetry": "Au", "relative_intensity": null, "raman_active": false, "kinetic_energy": "F 99%", "motion": "bends GeF₆ groups"}, {"frequency_cm-1": 310, "symmetry": "B3u (∥ a)", "relative_intensity": 0, "raman_active": false, "kinetic_energy": "F 97%", "motion": "bends GeF₆ groups"}, {"frequency_cm-1": 313, "symmetry": "B2u (∥ b)", "relative_intensity": 2, "raman_active": false, "kinetic_energy": "F 99%", "motion": "bends GeF₆ groups"}, {"frequency_cm-1": 314, "symmetry": "B1g", "relative_intensity": null, "raman_active": true, "kinetic_energy": "F 97%", "motion": "bends GeF₆ groups"}, {"frequency_cm-1": 321, "symmetry": "B3g", "relative_intensity": null, "raman_active": true, "kinetic_energy": "F 94%", "motion": "bends GeF₆ groups"}, {"frequency_cm-1": 321, "symmetry": "Ag", "relative_intensity": null, "raman_active": true, "kinetic_energy": "F 88%", "motion": "bends GeF₆ groups"}, {"frequency_cm-1": 321, "symmetry": "B1u (∥ c)", "relative_intensity": 19, "raman_active": false, "kinetic_energy": "F 85%", "motion": "bends GeF₆ groups"}, {"frequency_cm-1": 325, "symmetry": "B2g", "relative_intensity": null, "raman_active": true, "kinetic_energy": "F 100%", "motion": "bends GeF₆ groups"}, {"frequency_cm-1": 333, "symmetry": "Ag", "relative_intensity": null, "raman_active": true, "kinetic_energy": "F 96%", "motion": "bends GeF₆ groups"}, {"frequency_cm-1": 333, "symmetry": "B3u (∥ a)", "relative_intensity": 24, "raman_active": false, "kinetic_energy": "F 77%, Ge 22%", "motion": "bends GeF₆ groups"}, {"frequency_cm-1": 336, "symmetry": "B2g", "relative_intensity": null, "raman_active": true, "kinetic_energy": "F 97%", "motion": "bends GeF₆ groups"}, {"frequency_cm-1": 338, "symmetry": "Ag", "relative_intensity": null, "raman_active": true, "kinetic_energy": "F 76%, Ge 23%", "motion": "bends GeF₆ groups"}, {"frequency_cm-1": 339, "symmetry": "B1u (∥ c)", "relative_intensity": 6, "raman_active": false, "kinetic_energy": "F 79%, Ge 20%", "motion": "bends GeF₆ groups"}, {"frequency_cm-1": 340, "symmetry": "B1u (∥ c)", "relative_intensity": 19, "raman_active": false, "kinetic_energy": "F 86%", "motion": "bends GeF₆ groups"}, {"frequency_cm-1": 344, "symmetry": "B2u (∥ b)", "relative_intensity": 39, "raman_active": false, "kinetic_energy": "F 62%, Ge 37%", "motion": "bends GeF₆ groups"}, {"frequency_cm-1": 344, "symmetry": "B3u (∥ a)", "relative_intensity": 21, "raman_active": false, "kinetic_energy": "F 84%, Ge 15%", "motion": "bends GeF₆ groups"}, {"frequency_cm-1": 346, "symmetry": "B1u (∥ c)", "relative_intensity": 7, "raman_active": false, "kinetic_energy": "F 77%, Ge 22%", "motion": "bends GeF₆ groups"}, {"frequency_cm-1": 348, "symmetry": "Au", "relative_intensity": null, "raman_active": false, "kinetic_energy": "F 62%, Ge 36%", "motion": "bends GeF₆ groups"}, {"frequency_cm-1": 352, "symmetry": "B3g", "relative_intensity": null, "raman_active": true, "kinetic_energy": "F 68%, Ge 29%", "motion": "bends GeF₆ groups"}, {"frequency_cm-1": 356, "symmetry": "B2g", "relative_intensity": null, "raman_active": true, "kinetic_energy": "F 76%, Ge 23%", "motion": "bends GeF₆ groups"}, {"frequency_cm-1": 358, "symmetry": "B1g", "relative_intensity": null, "raman_active": true, "kinetic_energy": "F 65%, Ge 30%", "motion": "bends GeF₆ groups"}, {"frequency_cm-1": 365, "symmetry": "Ag", "relative_intensity": null, "raman_active": true, "kinetic_energy": "F 72%, Ge 24%", "motion": "bends GeF₆ groups"}, {"frequency_cm-1": 374, "symmetry": "B2g", "relative_intensity": null, "raman_active": true, "kinetic_energy": "F 77%, Ge 20%", "motion": "bends GeF₆ groups"}, {"frequency_cm-1": 376, "symmetry": "B3u (∥ a)", "relative_intensity": 0, "raman_active": false, "kinetic_energy": "F 77%, Ge 17%", "motion": "bends GeF₆ groups"}, {"frequency_cm-1": 479, "symmetry": "B2g", "relative_intensity": null, "raman_active": true, "kinetic_energy": "F 99%", "motion": "stretches Ge–F antisymmetrically"}, {"frequency_cm-1": 480, "symmetry": "Au", "relative_intensity": null, "raman_active": false, "kinetic_energy": "F 99%", "motion": "stretches Ge–F antisymmetrically"}, {"frequency_cm-1": 481, "symmetry": "Ag", "relative_intensity": null, "raman_active": true, "kinetic_energy": "F 99%", "motion": "stretches Ge–F antisymmetrically"}, {"frequency_cm-1": 484, "symmetry": "B1g", "relative_intensity": null, "raman_active": true, "kinetic_energy": "F 99%", "motion": "stretches Ge–F antisymmetrically"}, {"frequency_cm-1": 487, "symmetry": "B2u (∥ b)", "relative_intensity": 1, "raman_active": false, "kinetic_energy": "F 99%", "motion": "stretches Ge–F antisymmetrically"}, {"frequency_cm-1": 490, "symmetry": "B3g", "relative_intensity": null, "raman_active": true, "kinetic_energy": "F 99%", "motion": "stretches Ge–F antisymmetrically"}, {"frequency_cm-1": 493, "symmetry": "B3u (∥ a)", "relative_intensity": 2, "raman_active": false, "kinetic_energy": "F 99%", "motion": "stretches Ge–F antisymmetrically"}, {"frequency_cm-1": 505, "symmetry": "B1u (∥ c)", "relative_intensity": 0, "raman_active": false, "kinetic_energy": "F 99%", "motion": "stretches Ge–F antisymmetrically"}, {"frequency_cm-1": 582, "symmetry": "Ag", "relative_intensity": null, "raman_active": true, "kinetic_energy": "F 75%, Ge 25%", "motion": "stretches Ge–F antisymmetrically"}, {"frequency_cm-1": 583, "symmetry": "B1u (∥ c)", "relative_intensity": 78, "raman_active": false, "kinetic_energy": "F 76%, Ge 24%", "motion": "stretches Ge–F antisymmetrically"}, {"frequency_cm-1": 592, "symmetry": "B3u (∥ a)", "relative_intensity": 90, "raman_active": false, "kinetic_energy": "F 74%, Ge 26%", "motion": "stretches Ge–F antisymmetrically"}, {"frequency_cm-1": 600, "symmetry": "B2g", "relative_intensity": null, "raman_active": true, "kinetic_energy": "F 76%, Ge 24%", "motion": "stretches Ge–F antisymmetrically"}, {"frequency_cm-1": 605, "symmetry": "B1u (∥ c)", "relative_intensity": 6, "raman_active": false, "kinetic_energy": "F 82%, Ge 18%", "motion": "stretches Ge–F"}, {"frequency_cm-1": 606, "symmetry": "Ag", "relative_intensity": null, "raman_active": true, "kinetic_energy": "F 80%, Ge 19%", "motion": "stretches Ge–F"}, {"frequency_cm-1": 610, "symmetry": "B2u (∥ b)", "relative_intensity": 100, "raman_active": false, "kinetic_energy": "F 74%, Ge 26%", "motion": "stretches Ge–F antisymmetrically"}, {"frequency_cm-1": 612, "symmetry": "B3g", "relative_intensity": null, "raman_active": true, "kinetic_energy": "F 73%, Ge 27%", "motion": "stretches Ge–F antisymmetrically"}, {"frequency_cm-1": 615, "symmetry": "Au", "relative_intensity": null, "raman_active": false, "kinetic_energy": "F 73%, Ge 27%", "motion": "stretches Ge–F antisymmetrically"}, {"frequency_cm-1": 615, "symmetry": "B3u (∥ a)", "relative_intensity": 0, "raman_active": false, "kinetic_energy": "F 93%", "motion": "stretches Ge–F"}, {"frequency_cm-1": 618, "symmetry": "B1g", "relative_intensity": null, "raman_active": true, "kinetic_energy": "F 72%, Ge 28%", "motion": "stretches Ge–F antisymmetrically"}, {"frequency_cm-1": 624, "symmetry": "B2g", "relative_intensity": null, "raman_active": true, "kinetic_energy": "F 92%", "motion": "stretches Ge–F"}, {"frequency_cm-1": 630, "symmetry": "B1u (∥ c)", "relative_intensity": 17, "raman_active": false, "kinetic_energy": "F 91%", "motion": "stretches Ge–F"}, {"frequency_cm-1": 632, "symmetry": "Ag", "relative_intensity": null, "raman_active": true, "kinetic_energy": "F 91%", "motion": "stretches Ge–F"}, {"frequency_cm-1": 645, "symmetry": "B3u (∥ a)", "relative_intensity": 11, "raman_active": false, "kinetic_energy": "F 75%, Ge 25%", "motion": "stretches Ge–F antisymmetrically"}, {"frequency_cm-1": 660, "symmetry": "B2g", "relative_intensity": null, "raman_active": true, "kinetic_energy": "F 71%, Ge 28%", "motion": "stretches Ge–F antisymmetrically"}]}}, "ground_state": {"method": "r²SCAN", "program": "dft", "energy_above_hull_meV_per_atom": 13, "magnetic_order": "none"}, "notes_on_the_results": {"notes": ["The second strongest line, at 592 cm⁻¹, is 90% as strong as the strongest, so a small error could make them change places. No line or strength counts as a value, since the structure is unstable.", "The Born charges, as means over directions and each element's atoms, are 1.20 for K, 1.09 for Na, 3.37 for Ge and −0.94 for F. A line's dipole needn't follow from the mean Born charges, since their principal values run from −1.37 to −0.69 for F.", "An imaginary frequency means that in r²SCAN the crystal would distort along that vibration. Moving the atoms along the vibration at 58i cm⁻¹ would lower the space group to P2_1/c.", "The polar mode at 29 cm⁻¹ is so soft that a small error in the forces would move it far."]}, "run_times": {"this_property": ["r²SCAN DFPT Γ-point phonons, permittivity and Born charges with their ground state (36 atoms, 16 k-points): 30 min on 16 vCPUs (Intel Xeon)."]}}